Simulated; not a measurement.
{"material": "amorphous Zn₀.₆Hf₀.₄O₁.₄ on GaN", "family": "amorphous insulators on GaN and silicon carbide", "design": {"channel": "GaN", "host": "Zn", "guest": "Hf", "share": 0.4, "nitrogen": 0}, "what": "one periodic stack of amorphous Zn₀.₆Hf₀.₄O₁.₄ and GaN(0001), with two interfaces", "formula": "Ga120Hf20Zn30H18N120O79", "method": "Quenched from the melt with the learned potential PET-MAD, and partly relaxed in r²SCAN with the channel's inner planes held. The barriers use this stack's line-up, HSE06 edges for the channel, and dielectric-dependent PBE0 edges for the vibrating glass. The channel is two mirrored halves, whose backs are capped with hydrogen and face each other across a gap.", "check_against_measurements": {"summary": "Barriers for holes were compared with 18 photoemission values from three groups, mostly of simple oxides on GaN. A change of insulator within one group's values was 0.63 eV off, against 1.03 eV for predicting no change, but among the metal oxides alone it was hardly better than predicting no change. Barriers for electrons failed the same check (1.6 eV off, no better than no change), and oxynitrides, the interface's own dipole and the other properties are unchecked.", "properties": {"barrier for holes": {"bar": "missed, with an error in a change of 0.63 eV, where 0.5 was allowed and predicting no change gives 1.03", "least_change_taken_as_resolved": "0.65 eV"}}, "failed": {"barrier for electrons": "an error in a change of 1.63 eV, against a bar of 0.50 and 1.60 for predicting no change"}}, "known_limit": "Against 12 measured cases on GaN and SiC, ten of this method's conduction edges were within about 0.8 eV, as often high as low. MgO's was about 3 eV too low, and that of an oxide of Al and Ti 1.5 eV too high. So a change in the barrier for electrons between insulators was no better than predicting none.", "caveats": ["By our own rule, a cell is partly crystallised if its cations' strongest Bragg peak is over half a perfect crystal's. Glassy ones have 0.15 to 0.4 of it, and some lie between.", "The hybrid's gaps of these glasses can miss those of real films by about 2 eV either way. Silica's is 9.9 eV against a measured 8.9 (Afanas'ev and Stesmans, 2000), and MgO's barriers on GaN are 2.3 eV for holes and 0.1 for electrons, against a measured 1.2 and 2.8 (Supardan and colleagues, 2019)."], "against_photoemission": "This very pair wasn't compared. In the check's ZnO on GaN, the barrier for holes is 0.71 eV below one group's measured value. This design may miss by another amount.", "quench_ps": 14.4, "partly_crystallised": false, "strongest_bragg_peak_of_the_cations": 0.291, "barriers_ev": {"electrons": 1.158, "holes": 0.3}, "r2scan_gap_at_one_k_point_ev": 1.462, "largest_force_left_ev_angstrom": 0.171, "structure_from_learned_potential": {"lattice_angstrom": [[9.567, 5.524, 0.0], [-9.567, 5.524, 0.0], [0.0, 0.0, 46.572]], "sites_fractional": [["Ga", 0.0029, 0.501, 0.5945], ["Ga", 0.17, 0.8363, 0.602], ["Ga", 0.0005, 0.9974, 0.6027], ["Ga", 0.1721, 0.3361, 0.6038], ["Ga", 0.3382, 0.6686, 0.6032], ["Ga", 0.3309, 0.1679, 0.6014], ["Ga", 0.5018, 0.5017, 0.6035], ["Ga", 0.6687, 0.8321, 0.6032], ["Ga", 0.4986, 0.9994, 0.6006], ["Ga", 0.6645, 0.3311, 0.6008], ["Ga", 0.8373, 0.6686, 0.6034], ["Ga", 0.8345, 0.1658, 0.6044], ["N", 0.1711, 0.668, 0.5884], ["N", 0.3331, 0.0026, 0.5879], ["N", 0.1637, 0.1676, 0.5884], ["N", 0.3358, 0.5021, 0.5892], ["N", 0.5022, 0.8317, 0.5883], ["N", 0.4995, 0.3354, 0.5881], ["N", 0.6696, 0.6658, 0.5893], ["N", 0.8346, 0.9998, 0.5893], ["N", 0.6692, 0.1666, 0.5887], ["N", 0.8348, 0.5004, 0.5887], ["N", 0.0017, 0.8319, 0.5883], ["N", 0.0021, 0.3326, 0.5895], ["Ga", 0.1696, 0.6689, 0.5458], ["Ga", 0.3334, 0.0009, 0.5463], ["Ga", 0.166, 0.1665, 0.5468], ["Ga", 0.3339, 0.5002, 0.5472], ["Ga", 0.5007, 0.8327, 0.5467], ["Ga", 0.4993, 0.3339, 0.5465], ["Ga", 0.6667, 0.6666, 0.5472], ["Ga", 0.8333, 0.9996, 0.5473], ["Ga", 0.6674, 0.1664, 0.5467], ["Ga", 0.8318, 0.5006, 0.5459], ["Ga", 1.0, 0.8334, 0.5467], ["Ga", 0.0002, 0.3305, 0.5463], ["N", 0.0, 0.5, 0.5329], ["N", 0.1667, 0.8333, 0.5329], ["N", 0.0, 0.0, 0.5329], ["N", 0.1667, 0.3333, 0.5329], ["N", 0.3333, 0.6667, 0.5329], ["N", 0.3333, 0.1667, 0.5329], ["N", 0.5, 0.5, 0.5329], ["N", 0.6667, 0.8333, 0.5329], ["N", 0.5, 0.0, 0.5329], ["N", 0.6667, 0.3333, 0.5329], ["N", 0.8333, 0.6667, 0.5329], ["N", 0.8333, 0.1667, 0.5329], ["Ga", 0.0, 0.5, 0.4909], ["Ga", 0.1667, 0.8333, 0.4909], ["Ga", 0.0, 0.0, 0.4909], ["Ga", 0.1667, 0.3333, 0.4909], ["Ga", 0.3333, 0.6667, 0.4909], ["Ga", 0.3333, 0.1667, 0.4909], ["Ga", 0.5, 0.5, 0.4909], ["Ga", 0.6667, 0.8333, 0.4909], ["Ga", 0.5, 0.0, 0.4909], ["Ga", 0.6667, 0.3333, 0.4909], ["Ga", 0.8333, 0.6667, 0.4909], ["Ga", 0.8333, 0.1667, 0.4909], ["N", 0.1667, 0.6667, 0.4772], ["N", 0.3333, 1.0, 0.4772], ["N", 0.1667, 0.1667, 0.4772], ["N", 0.3333, 0.5, 0.4772], ["N", 0.5, 0.8333, 0.4772], ["N", 0.5, 0.3333, 0.4772], ["N", 0.6667, 0.6667, 0.4772], ["N", 0.8333, 1.0, 0.4772], ["N", 0.6667, 0.1667, 0.4772], ["N", 0.8333, 0.5, 0.4772], ["N", 0.0, 0.8333, 0.4772], ["N", 1.0, 0.3333, 0.4772], ["Ga", 0.1667, 0.6667, 0.4352], ["Ga", 0.3333, 1.0, 0.4352], ["Ga", 0.1667, 0.1667, 0.4352], ["Ga", 0.3333, 0.5, 0.4352], ["Ga", 0.5, 0.8333, 0.4352], ["Ga", 0.5, 0.3333, 0.4352], ["Ga", 0.6667, 0.6667, 0.4352], ["Ga", 0.8333, 1.0, 0.4352], ["Ga", 0.6667, 0.1667, 0.4352], ["Ga", 0.8333, 0.5, 0.4352], ["Ga", 0.0, 0.8333, 0.4352], ["Ga", 1.0, 0.3333, 0.4352], ["N", 0.0, 0.5, 0.4214], ["N", 0.1667, 0.8333, 0.4214], ["N", 0.0, 0.0, 0.4214], ["N", 0.1667, 0.3333, 0.4214], ["N", 0.3333, 0.6667, 0.4214], ["N", 0.3333, 0.1667, 0.4214], ["N", 0.5, 0.5, 0.4214], ["N", 0.6667, 0.8333, 0.4214], ["N", 0.5, 0.0, 0.4214], ["N", 0.6667, 0.3333, 0.4214], ["N", 0.8333, 0.6667, 0.4214], ["N", 0.8333, 0.1667, 0.4214], ["Ga", 0.0, 0.5, 0.3794], ["Ga", 0.1667, 0.8333, 0.3794], ["Ga", 0.0, 0.0, 0.3794], ["Ga", 0.1667, 0.3333, 0.3794], ["Ga", 0.3333, 0.6667, 0.3794], ["Ga", 0.3333, 0.1667, 0.3794], ["Ga", 0.5, 0.5, 0.3794], ["Ga", 0.6667, 0.8333, 0.3794], ["Ga", 0.5, 0.0, 0.3794], ["Ga", 0.6667, 0.3333, 0.3794], ["Ga", 0.8333, 0.6667, 0.3794], ["Ga", 0.8333, 0.1667, 0.3794], ["N", 0.1667, 0.6667, 0.3656], ["N", 0.3333, 1.0, 0.3656], ["N", 0.1667, 0.1667, 0.3656], ["N", 0.3333, 0.5, 0.3656], ["N", 0.5, 0.8333, 0.3656], ["N", 0.5, 0.3333, 0.3656], ["N", 0.6667, 0.6667, 0.3656], ["N", 0.8333, 1.0, 0.3656], ["N", 0.6667, 0.1667, 0.3656], ["N", 0.8333, 0.5, 0.3656], ["N", 0.0, 0.8333, 0.3656], ["N", 1.0, 0.3333, 0.3656], ["H", 0.3333, 1.0, 0.3437], ["H", 0.1667, 0.1667, 0.3437], ["H", 0.3333, 0.5, 0.3437], ["H", 0.5, 0.8333, 0.3437], ["H", 0.6667, 0.6667, 0.3437], ["H", 0.6667, 0.1667, 0.3437], ["H", 0.8333, 0.5, 0.3437], ["H", 0.0, 0.8333, 0.3437], ["H", 1.0, 0.3333, 0.3437], ["Ga", 0.0028, 0.5008, 0.9998], ["Ga", 0.1674, 0.8303, 0.9992], ["Ga", 0.0018, 0.9987, 0.9993], ["Ga", 0.164, 0.3281, 0.9997], ["Ga", 0.3315, 0.6652, 0.0009], ["Ga", 0.3349, 0.1666, 0.0019], ["Ga", 0.4997, 0.5001, 0.0017], ["Ga", 0.6698, 0.8311, 0.0009], ["Ga", 0.5013, 0.997, 0.0013], ["Ga", 0.6706, 0.3315, 0.002], ["Ga", 0.8316, 0.6612, 0.9989], ["Ga", 0.8347, 0.1638, 0.9987], ["N", 0.1665, 0.6658, 0.0144], ["N", 0.3335, 0.998, 0.0137], ["N", 0.1668, 0.1642, 0.0141], ["N", 0.3299, 0.4964, 0.0138], ["N", 0.5017, 0.8299, 0.0139], ["N", 0.5024, 0.3334, 0.0142], ["N", 0.6683, 0.6651, 0.0143], ["N", 0.8356, 0.9993, 0.0134], ["N", 0.6692, 0.1631, 0.014], ["N", 0.8366, 0.4995, 0.0141], ["N", 0.9993, 0.8303, 0.0122], ["N", 0.9989, 0.3313, 0.0129], ["Ga", 0.1664, 0.6666, 0.0559], ["Ga", 0.333, 0.9992, 0.0558], ["Ga", 0.1662, 0.1664, 0.0559], ["Ga", 0.3325, 0.4994, 0.0558], ["Ga", 0.5003, 0.8326, 0.056], ["Ga", 0.5004, 0.3335, 0.0562], ["Ga", 0.6675, 0.6667, 0.056], ["Ga", 0.8339, 0.0004, 0.0555], ["Ga", 0.6676, 0.1661, 0.056], ["Ga", 0.8344, 0.5007, 0.0559], ["Ga", 0.9999, 0.8329, 0.055], ["Ga", 0.9997, 0.3331, 0.0553], ["N", 0.0, 0.5, 0.0695], ["N", 0.1667, 0.8333, 0.0695], ["N", 0.0, 0.0, 0.0695], ["N", 0.1667, 0.3333, 0.0695], ["N", 0.3333, 0.6667, 0.0695], ["N", 0.3333, 0.1667, 0.0695], ["N", 0.5, 0.5, 0.0695], ["N", 0.6667, 0.8333, 0.0695], ["N", 0.5, 0.0, 0.0695], ["N", 0.6667, 0.3333, 0.0695], ["N", 0.8333, 0.6667, 0.0695], ["N", 0.8333, 0.1667, 0.0695], ["Ga", 0.0, 0.5, 0.1115], ["Ga", 0.1667, 0.8333, 0.1115], ["Ga", 0.0, 0.0, 0.1115], ["Ga", 0.1667, 0.3333, 0.1115], ["Ga", 0.3333, 0.6667, 0.1115], ["Ga", 0.3333, 0.1667, 0.1115], ["Ga", 0.5, 0.5, 0.1115], ["Ga", 0.6667, 0.8333, 0.1115], ["Ga", 0.5, 0.0, 0.1115], ["Ga", 0.6667, 0.3333, 0.1115], ["Ga", 0.8333, 0.6667, 0.1115], ["Ga", 0.8333, 0.1667, 0.1115], ["N", 0.1667, 0.6667, 0.1253], ["N", 0.3333, 1.0, 0.1253], ["N", 0.1667, 0.1667, 0.1253], ["N", 0.3333, 0.5, 0.1253], ["N", 0.5, 0.8333, 0.1253], ["N", 0.5, 0.3333, 0.1253], ["N", 0.6667, 0.6667, 0.1253], ["N", 0.8333, 1.0, 0.1253], ["N", 0.6667, 0.1667, 0.1253], ["N", 0.8333, 0.5, 0.1253], ["N", 0.0, 0.8333, 0.1253], ["N", 1.0, 0.3333, 0.1253], ["Ga", 0.1667, 0.6667, 0.1673], ["Ga", 0.3333, 1.0, 0.1673], ["Ga", 0.1667, 0.1667, 0.1673], ["Ga", 0.3333, 0.5, 0.1673], ["Ga", 0.5, 0.8333, 0.1673], ["Ga", 0.5, 0.3333, 0.1673], ["Ga", 0.6667, 0.6667, 0.1673], ["Ga", 0.8333, 1.0, 0.1673], ["Ga", 0.6667, 0.1667, 0.1673], ["Ga", 0.8333, 0.5, 0.1673], ["Ga", 0.0, 0.8333, 0.1673], ["Ga", 1.0, 0.3333, 0.1673], ["N", 0.0, 0.5, 0.181], ["N", 0.1667, 0.8333, 0.181], ["N", 0.0, 0.0, 0.181], ["N", 0.1667, 0.3333, 0.181], ["N", 0.3333, 0.6667, 0.181], ["N", 0.3333, 0.1667, 0.181], ["N", 0.5, 0.5, 0.181], ["N", 0.6667, 0.8333, 0.181], ["N", 0.5, 0.0, 0.181], ["N", 0.6667, 0.3333, 0.181], ["N", 0.8333, 0.6667, 0.181], ["N", 0.8333, 0.1667, 0.181], ["Ga", 0.0, 0.5, 0.2231], ["Ga", 0.1667, 0.8333, 0.2231], ["Ga", 0.0, 0.0, 0.2231], ["Ga", 0.1667, 0.3333, 0.2231], ["Ga", 0.3333, 0.6667, 0.2231], ["Ga", 0.3333, 0.1667, 0.2231], ["Ga", 0.5, 0.5, 0.2231], ["Ga", 0.6667, 0.8333, 0.2231], ["Ga", 0.5, 0.0, 0.2231], ["Ga", 0.6667, 0.3333, 0.2231], ["Ga", 0.8333, 0.6667, 0.2231], ["Ga", 0.8333, 0.1667, 0.2231], ["N", 0.1667, 0.6667, 0.2368], ["N", 0.3333, 1.0, 0.2368], ["N", 0.1667, 0.1667, 0.2368], ["N", 0.3333, 0.5, 0.2368], ["N", 0.5, 0.8333, 0.2368], ["N", 0.5, 0.3333, 0.2368], ["N", 0.6667, 0.6667, 0.2368], ["N", 0.8333, 1.0, 0.2368], ["N", 0.6667, 0.1667, 0.2368], ["N", 0.8333, 0.5, 0.2368], ["N", 0.0, 0.8333, 0.2368], ["N", 1.0, 0.3333, 0.2368], ["H", 0.3333, 1.0, 0.2587], ["H", 0.1667, 0.1667, 0.2587], ["H", 0.3333, 0.5, 0.2587], ["H", 0.5, 0.8333, 0.2587], ["H", 0.6667, 0.6667, 0.2587], ["H", 0.6667, 0.1667, 0.2587], ["H", 0.8333, 0.5, 0.2587], ["H", 0.0, 0.8333, 0.2587], ["H", 1.0, 0.3333, 0.2587], ["O", 0.5053, 0.9918, 0.9614], ["O", 0.9495, 0.4468, 0.7366], ["Zn", 0.2053, 0.4472, 0.7866], ["O", 0.2385, 0.8595, 0.8491], ["Zn", 0.3745, 0.8131, 0.7392], ["Hf", 0.3469, 0.2941, 0.829], ["Zn", 0.9355, 0.2668, 0.6791], ["Zn", 0.9306, 0.2655, 0.7472], ["O", 0.9818, 0.5962, 0.8365], ["Hf", 0.4929, 0.3241, 0.6645], ["O", 0.3339, 0.6679, 0.6437], ["O", 0.1844, 0.8269, 0.9598], ["O", 0.0259, 0.9893, 0.6417], ["Zn", 0.9978, 0.3436, 0.9368], ["O", 0.6787, 0.9851, 0.9096], ["O", 0.6604, 0.4902, 0.6892], ["Hf", 0.777, 0.4883, 0.7287], ["O", 0.3395, 0.1745, 0.9614], ["O", 0.1821, 0.2849, 0.8543], ["O", 0.4857, 0.9751, 0.639], ["O", 0.6738, 0.3238, 0.9624], ["O", 0.6432, 0.3018, 0.7414], ["Zn", 0.5555, 0.502, 0.7843], ["Hf", 0.2592, 0.4603, 0.8791], ["Zn", 0.8554, 0.7667, 0.7785], ["Zn", 0.8316, 0.4831, 0.9397], ["O", 0.3513, 0.6604, 0.8618], ["Hf", 0.1776, 0.159, 0.9333], ["O", 0.1581, 0.3173, 0.9597], ["O", 0.8606, 0.8117, 0.6911], ["O", 0.8055, 0.8603, 0.7506], ["O", 0.8344, 0.1564, 0.9578], ["O", 0.7773, 0.2909, 0.69], ["Zn", 0.346, 0.0019, 0.9423], ["O", 0.3049, 0.3391, 0.9105], ["O", 0.56, 0.3813, 0.8187], ["O", 0.3344, 0.3465, 0.6893], ["O", 0.5157, 0.1481, 0.9124], ["O", 0.7999, 0.6282, 0.9599], ["Hf", 0.685, 0.6832, 0.6695], ["O", 0.1834, 0.8026, 0.6934], ["O", 0.0083, 0.6478, 0.9047], ["O", 0.9951, 0.1394, 0.6952], ["O", 0.3629, 0.2346, 0.7513], ["O", 0.3621, 0.4356, 0.7995], ["Zn", 0.4463, 0.389, 0.7253], ["O", 0.3167, 0.6794, 0.6999], ["Hf", 0.6475, 0.6021, 0.8445], ["Hf", 0.1681, 0.6779, 0.9313], ["Hf", 0.6154, 0.1388, 0.7132], ["O", 0.8352, 0.1569, 0.6436], ["O", 0.7875, 0.5917, 0.8691], ["Hf", 0.3536, 1.0, 0.88], ["O", 0.4729, 0.1881, 0.6935], ["O", 0.602, 0.5383, 0.7442], ["Zn", 0.4841, 0.1739, 0.7678], ["O", 0.5234, 0.9884, 0.8659], ["Hf", 0.532, 0.8189, 0.8807], ["O", 0.184, 0.3448, 0.6434], ["Hf", 0.8383, 0.9886, 0.9322], ["Zn", 0.1743, 0.1652, 0.7692], ["Zn", 0.0258, 0.6207, 0.7832], ["Hf", 0.0341, 0.8245, 0.6706], ["Zn", 0.6188, 0.9962, 0.7711], ["O", 0.8215, 0.8142, 0.914], ["O", 0.1674, 0.0196, 0.6869], ["Hf", 0.1019, 0.5958, 0.7112], ["O", 0.7477, 0.1162, 0.7408], ["Zn", 0.0639, 0.1044, 0.8691], ["O", 0.5187, 0.8064, 0.7588], ["Hf", 0.3489, 0.8342, 0.6683], ["Zn", 0.6299, 0.248, 0.8235], ["Zn", 0.13, 0.8625, 0.7554], ["Zn", 0.8029, 0.4559, 0.6664], ["Zn", 0.6178, 0.7304, 0.7384], ["O", 0.0113, 0.5128, 0.9597], ["O", 0.6156, 0.4635, 0.915], ["O", 0.655, 0.3451, 0.6397], ["O", 0.7453, 0.2999, 0.8562], ["Zn", 0.4691, 0.3336, 0.8893], ["O", 0.8669, 0.6049, 0.762], ["O", 0.7, 0.6652, 0.8052], ["O", 0.5728, 0.1143, 0.7946], ["O", 0.4491, 0.4701, 0.8612], ["Zn", 0.5148, 0.33, 0.946], ["O", 0.6519, 0.7729, 0.8589], ["Hf", 0.14, 0.1616, 0.6667], ["O", 0.0891, 0.4777, 0.8645], ["O", 0.8478, 0.3482, 0.9115], ["Zn", 0.4995, 0.8256, 0.9439], ["O", 0.3361, 0.8333, 0.9096], ["O", 0.008, 0.0198, 0.9595], ["O", 0.9382, 0.6007, 0.6922], ["O", 0.2219, 0.1203, 0.808], ["O", 0.5071, 0.6856, 0.915], ["O", 0.3269, 0.667, 0.9611], ["O", 0.4235, 0.0125, 0.7383], ["O", 0.0923, 0.2856, 0.7653], ["Zn", 0.1236, 0.93, 0.8256], ["Zn", 0.6716, 0.1616, 0.8864], ["Hf", 0.6602, 0.6462, 0.9335], ["O", 0.1086, 0.0081, 0.742], ["Zn", 0.9328, 0.9733, 0.7215], ["O", 0.178, 0.8222, 0.6409], ["O", 0.2286, 0.033, 0.9112], ["O", 0.1739, 0.5897, 0.7997], ["O", 0.1844, 0.5035, 0.9166], ["O", 0.1732, 0.7177, 0.7481], ["Zn", 0.3244, 0.4949, 0.9438], ["Hf", 0.3237, 0.5239, 0.6745], ["Hf", 0.1812, 0.657, 0.8392], ["O", 0.5396, 0.9549, 0.6902], ["O", 0.6796, 0.8283, 0.9604], ["O", 0.5242, 0.642, 0.6947], ["O", 0.3288, 0.1938, 0.6404], ["O", 0.6721, 0.8267, 0.6431], ["O", 0.1155, 0.4453, 0.6877], ["O", 0.0475, 0.8114, 0.7932], ["Hf", 0.8986, 0.4814, 0.872], ["O", 0.0202, 0.9271, 0.8594], ["O", 0.3943, 0.183, 0.8611], ["Zn", 0.6629, 0.1603, 0.9418], ["O", 0.0073, 0.1267, 0.9084], ["Zn", 0.297, 0.0791, 0.7197], ["Zn", 0.6643, 0.9961, 0.6567], ["Zn", 0.937, 0.7762, 0.886], ["O", 0.5051, 0.5129, 0.644], ["O", 0.4942, 0.5034, 0.9618], ["O", 0.8484, 0.6715, 0.6431]]}, "structure_after_r2scan": {"lattice_angstrom": [[9.567, 5.524, 0.0], [-9.567, 5.524, 0.0], [0.0, 0.0, 46.572]], "sites_fractional": [["Ga", 0.0023, 0.5019, 0.5952], ["Ga", 0.1687, 0.8372, 0.6021], ["Ga", 0.0001, 0.9989, 0.6026], ["Ga", 0.1714, 0.3375, 0.6038], ["Ga", 0.3375, 0.6697, 0.6035], ["Ga", 0.3304, 0.1694, 0.6017], ["Ga", 0.5011, 0.5031, 0.6036], ["Ga", 0.6678, 0.8336, 0.6033], ["Ga", 0.4974, 0.0001, 0.6008], ["Ga", 0.6635, 0.3321, 0.6013], ["Ga", 0.8361, 0.6698, 0.6036], ["Ga", 0.8333, 0.1664, 0.6045], ["N", 0.1706, 0.669, 0.5885], ["N", 0.3321, 0.0038, 0.5879], ["N", 0.1636, 0.1691, 0.5883], ["N", 0.3354, 0.5035, 0.5892], ["N", 0.5013, 0.8327, 0.5883], ["N", 0.499, 0.3366, 0.5881], ["N", 0.6689, 0.6672, 0.5892], ["N", 0.8339, 0.0008, 0.5892], ["N", 0.6681, 0.1677, 0.5887], ["N", 0.8341, 0.5015, 0.5888], ["N", 0.0009, 0.8329, 0.5883], ["N", 0.0011, 0.3334, 0.5895], ["Ga", 0.1696, 0.669, 0.5461], ["Ga", 0.3333, 0.0011, 0.5465], ["Ga", 0.1661, 0.1668, 0.5469], ["Ga", 0.334, 0.5005, 0.5473], ["Ga", 0.5007, 0.8329, 0.5469], ["Ga", 0.4992, 0.334, 0.5467], ["Ga", 0.6666, 0.6668, 0.5474], ["Ga", 0.8333, 0.9997, 0.5474], ["Ga", 0.6672, 0.1666, 0.547], ["Ga", 0.8317, 0.5007, 0.5462], ["Ga", 0.9999, 0.8335, 0.5469], ["Ga", 0.0001, 0.3308, 0.5466], ["N", 0.0, 0.5, 0.5329], ["N", 0.1667, 0.8333, 0.5329], ["N", 0.0, 0.0, 0.5329], ["N", 0.1667, 0.3333, 0.5329], ["N", 0.3333, 0.6667, 0.5329], ["N", 0.3333, 0.1667, 0.5329], ["N", 0.5, 0.5, 0.5329], ["N", 0.6667, 0.8333, 0.5329], ["N", 0.5, 0.0, 0.5329], ["N", 0.6667, 0.3333, 0.5329], ["N", 0.8333, 0.6667, 0.5329], ["N", 0.8333, 0.1667, 0.5329], ["Ga", 0.0, 0.5, 0.4909], ["Ga", 0.1667, 0.8333, 0.4909], ["Ga", 0.0, 0.0, 0.4909], ["Ga", 0.1667, 0.3333, 0.4909], ["Ga", 0.3333, 0.6667, 0.4909], ["Ga", 0.3333, 0.1667, 0.4909], ["Ga", 0.5, 0.5, 0.4909], ["Ga", 0.6667, 0.8333, 0.4909], ["Ga", 0.5, 0.0, 0.4909], ["Ga", 0.6667, 0.3333, 0.4909], ["Ga", 0.8333, 0.6667, 0.4909], ["Ga", 0.8333, 0.1667, 0.4909], ["N", 0.1667, 0.6667, 0.4772], ["N", 0.3333, 1.0, 0.4772], ["N", 0.1667, 0.1667, 0.4772], ["N", 0.3333, 0.5, 0.4772], ["N", 0.5, 0.8333, 0.4772], ["N", 0.5, 0.3333, 0.4772], ["N", 0.6667, 0.6667, 0.4772], ["N", 0.8333, 1.0, 0.4772], ["N", 0.6667, 0.1667, 0.4772], ["N", 0.8333, 0.5, 0.4772], ["N", 0.0, 0.8333, 0.4772], ["N", 1.0, 0.3333, 0.4772], ["Ga", 0.1667, 0.6667, 0.4352], ["Ga", 0.3333, 1.0, 0.4352], ["Ga", 0.1667, 0.1667, 0.4352], ["Ga", 0.3333, 0.5, 0.4352], ["Ga", 0.5, 0.8333, 0.4352], ["Ga", 0.5, 0.3333, 0.4352], ["Ga", 0.6667, 0.6667, 0.4352], ["Ga", 0.8333, 1.0, 0.4352], ["Ga", 0.6667, 0.1667, 0.4352], ["Ga", 0.8333, 0.5, 0.4352], ["Ga", 0.0, 0.8333, 0.4352], ["Ga", 1.0, 0.3333, 0.4352], ["N", 0.0, 0.5, 0.4214], ["N", 0.1667, 0.8333, 0.4214], ["N", 0.0, 0.0, 0.4214], ["N", 0.1667, 0.3333, 0.4214], ["N", 0.3333, 0.6667, 0.4214], ["N", 0.3333, 0.1667, 0.4214], ["N", 0.5, 0.5, 0.4214], ["N", 0.6667, 0.8333, 0.4214], ["N", 0.5, 0.0, 0.4214], ["N", 0.6667, 0.3333, 0.4214], ["N", 0.8333, 0.6667, 0.4214], ["N", 0.8333, 0.1667, 0.4214], ["Ga", 0.0, 0.5, 0.3794], ["Ga", 0.1667, 0.8333, 0.3794], ["Ga", 0.0, 0.0, 0.3794], ["Ga", 0.1667, 0.3333, 0.3794], ["Ga", 0.3333, 0.6667, 0.3794], ["Ga", 0.3333, 0.1667, 0.3794], ["Ga", 0.5, 0.5, 0.3794], ["Ga", 0.6667, 0.8333, 0.3794], ["Ga", 0.5, 0.0, 0.3794], ["Ga", 0.6667, 0.3333, 0.3794], ["Ga", 0.8333, 0.6667, 0.3794], ["Ga", 0.8333, 0.1667, 0.3794], ["N", 0.1667, 0.6667, 0.3656], ["N", 0.3333, 1.0, 0.3656], ["N", 0.1667, 0.1667, 0.3656], ["N", 0.3333, 0.5, 0.3656], ["N", 0.5, 0.8333, 0.3656], ["N", 0.5, 0.3333, 0.3656], ["N", 0.6667, 0.6667, 0.3656], ["N", 0.8333, 1.0, 0.3656], ["N", 0.6667, 0.1667, 0.3656], ["N", 0.8333, 0.5, 0.3656], ["N", 0.0, 0.8333, 0.3656], ["N", 1.0, 0.3333, 0.3656], ["H", 0.3333, 1.0, 0.3437], ["H", 0.1667, 0.1667, 0.3437], ["H", 0.3333, 0.5, 0.3437], ["H", 0.5, 0.8333, 0.3437], ["H", 0.6667, 0.6667, 0.3437], ["H", 0.6667, 0.1667, 0.3437], ["H", 0.8333, 0.5, 0.3437], ["H", 0.0, 0.8333, 0.3437], ["H", 1.0, 0.3333, 0.3437], ["Ga", 0.0007, 0.502, 1.0], ["Ga", 0.1655, 0.8318, 0.9994], ["Ga", 0.0003, 0.0, 0.9991], ["Ga", 0.1628, 0.3297, 0.9998], ["Ga", 0.329, 0.6658, 0.0009], ["Ga", 0.3341, 0.1689, 0.0012], ["Ga", 0.4979, 0.5023, 0.0012], ["Ga", 0.6684, 0.8322, 0.001], ["Ga", 0.4993, 0.9979, 0.0014], ["Ga", 0.6686, 0.3325, 0.0014], ["Ga", 0.8288, 0.6616, 0.9987], ["Ga", 0.8337, 0.1654, 0.9991], ["N", 0.1646, 0.6672, 0.0146], ["N", 0.3322, 0.0001, 0.0137], ["N", 0.1659, 0.1654, 0.014], ["N", 0.3282, 0.4977, 0.014], ["N", 0.4999, 0.8307, 0.0141], ["N", 0.5014, 0.3354, 0.0138], ["N", 0.667, 0.6662, 0.0144], ["N", 0.8347, 0.0006, 0.0136], ["N", 0.6676, 0.1643, 0.0141], ["N", 0.8343, 0.5001, 0.014], ["N", 0.9969, 0.831, 0.0122], ["N", 0.9979, 0.3329, 0.0132], ["Ga", 0.1662, 0.6668, 0.0559], ["Ga", 0.3328, 0.9997, 0.0557], ["Ga", 0.1663, 0.1665, 0.0557], ["Ga", 0.3323, 0.4995, 0.0557], ["Ga", 0.5001, 0.8327, 0.0559], ["Ga", 0.5003, 0.3338, 0.0558], ["Ga", 0.6673, 0.6667, 0.0559], ["Ga", 0.8339, 0.0005, 0.0555], ["Ga", 0.6674, 0.1664, 0.0558], ["Ga", 0.834, 0.5007, 0.0557], ["Ga", 0.9993, 0.8329, 0.0548], ["Ga", 0.9996, 0.3334, 0.0553], ["N", 0.0, 0.5, 0.0695], ["N", 0.1667, 0.8333, 0.0695], ["N", 0.0, 0.0, 0.0695], ["N", 0.1667, 0.3333, 0.0695], ["N", 0.3333, 0.6667, 0.0695], ["N", 0.3333, 0.1667, 0.0695], ["N", 0.5, 0.5, 0.0695], ["N", 0.6667, 0.8333, 0.0695], ["N", 0.5, 0.0, 0.0695], ["N", 0.6667, 0.3333, 0.0695], ["N", 0.8333, 0.6667, 0.0695], ["N", 0.8333, 0.1667, 0.0695], ["Ga", 0.0, 0.5, 0.1115], ["Ga", 0.1667, 0.8333, 0.1115], ["Ga", 0.0, 0.0, 0.1115], ["Ga", 0.1667, 0.3333, 0.1115], ["Ga", 0.3333, 0.6667, 0.1115], ["Ga", 0.3333, 0.1667, 0.1115], ["Ga", 0.5, 0.5, 0.1115], ["Ga", 0.6667, 0.8333, 0.1115], ["Ga", 0.5, 0.0, 0.1115], ["Ga", 0.6667, 0.3333, 0.1115], ["Ga", 0.8333, 0.6667, 0.1115], ["Ga", 0.8333, 0.1667, 0.1115], ["N", 0.1667, 0.6667, 0.1253], ["N", 0.3333, 1.0, 0.1253], ["N", 0.1667, 0.1667, 0.1253], ["N", 0.3333, 0.5, 0.1253], ["N", 0.5, 0.8333, 0.1253], ["N", 0.5, 0.3333, 0.1253], ["N", 0.6667, 0.6667, 0.1253], ["N", 0.8333, 1.0, 0.1253], ["N", 0.6667, 0.1667, 0.1253], ["N", 0.8333, 0.5, 0.1253], ["N", 0.0, 0.8333, 0.1253], ["N", 1.0, 0.3333, 0.1253], ["Ga", 0.1667, 0.6667, 0.1673], ["Ga", 0.3333, 1.0, 0.1673], ["Ga", 0.1667, 0.1667, 0.1673], ["Ga", 0.3333, 0.5, 0.1673], ["Ga", 0.5, 0.8333, 0.1673], ["Ga", 0.5, 0.3333, 0.1673], ["Ga", 0.6667, 0.6667, 0.1673], ["Ga", 0.8333, 1.0, 0.1673], ["Ga", 0.6667, 0.1667, 0.1673], ["Ga", 0.8333, 0.5, 0.1673], ["Ga", 0.0, 0.8333, 0.1673], ["Ga", 1.0, 0.3333, 0.1673], ["N", 0.0, 0.5, 0.181], ["N", 0.1667, 0.8333, 0.181], ["N", 0.0, 0.0, 0.181], ["N", 0.1667, 0.3333, 0.181], ["N", 0.3333, 0.6667, 0.181], ["N", 0.3333, 0.1667, 0.181], ["N", 0.5, 0.5, 0.181], ["N", 0.6667, 0.8333, 0.181], ["N", 0.5, 0.0, 0.181], ["N", 0.6667, 0.3333, 0.181], ["N", 0.8333, 0.6667, 0.181], ["N", 0.8333, 0.1667, 0.181], ["Ga", 0.0, 0.5, 0.2231], ["Ga", 0.1667, 0.8333, 0.2231], ["Ga", 0.0, 0.0, 0.2231], ["Ga", 0.1667, 0.3333, 0.2231], ["Ga", 0.3333, 0.6667, 0.2231], ["Ga", 0.3333, 0.1667, 0.2231], ["Ga", 0.5, 0.5, 0.2231], ["Ga", 0.6667, 0.8333, 0.2231], ["Ga", 0.5, 0.0, 0.2231], ["Ga", 0.6667, 0.3333, 0.2231], ["Ga", 0.8333, 0.6667, 0.2231], ["Ga", 0.8333, 0.1667, 0.2231], ["N", 0.1667, 0.6667, 0.2368], ["N", 0.3333, 1.0, 0.2368], ["N", 0.1667, 0.1667, 0.2368], ["N", 0.3333, 0.5, 0.2368], ["N", 0.5, 0.8333, 0.2368], ["N", 0.5, 0.3333, 0.2368], ["N", 0.6667, 0.6667, 0.2368], ["N", 0.8333, 1.0, 0.2368], ["N", 0.6667, 0.1667, 0.2368], ["N", 0.8333, 0.5, 0.2368], ["N", 0.0, 0.8333, 0.2368], ["N", 1.0, 0.3333, 0.2368], ["H", 0.3333, 1.0, 0.2587], ["H", 0.1667, 0.1667, 0.2587], ["H", 0.3333, 0.5, 0.2587], ["H", 0.5, 0.8333, 0.2587], ["H", 0.6667, 0.6667, 0.2587], ["H", 0.6667, 0.1667, 0.2587], ["H", 0.8333, 0.5, 0.2587], ["H", 0.0, 0.8333, 0.2587], ["H", 1.0, 0.3333, 0.2587], ["O", 0.5003, 0.9904, 0.9618], ["O", 0.9419, 0.4515, 0.7368], ["Zn", 0.1957, 0.4525, 0.7866], ["O", 0.2329, 0.8688, 0.8489], ["Zn", 0.3667, 0.8165, 0.7401], ["Hf", 0.3359, 0.2998, 0.8285], ["Zn", 0.9299, 0.2704, 0.6797], ["Zn", 0.9194, 0.2701, 0.748], ["O", 0.9754, 0.6079, 0.8379], ["Hf", 0.4891, 0.3279, 0.6649], ["O", 0.331, 0.6703, 0.6438], ["O", 0.1777, 0.8277, 0.9601], ["O", 0.0238, 0.9936, 0.6414], ["Zn", 0.9927, 0.344, 0.9368], ["O", 0.6746, 0.9935, 0.9109], ["O", 0.6543, 0.4935, 0.6895], ["Hf", 0.7692, 0.4933, 0.7296], ["O", 0.3352, 0.1756, 0.9609], ["O", 0.1716, 0.2891, 0.8541], ["O", 0.4818, 0.9757, 0.639], ["O", 0.6743, 0.3207, 0.9621], ["O", 0.635, 0.3058, 0.7412], ["Zn", 0.549, 0.5088, 0.7846], ["Hf", 0.247, 0.4652, 0.8788], ["Zn", 0.8472, 0.7712, 0.7787], ["Zn", 0.8285, 0.4854, 0.9398], ["O", 0.341, 0.6682, 0.8627], ["Hf", 0.1733, 0.1631, 0.9333], ["O", 0.1549, 0.3195, 0.96], ["O", 0.857, 0.8175, 0.6906], ["O", 0.7984, 0.8622, 0.7499], ["O", 0.8352, 0.1586, 0.9585], ["O", 0.7709, 0.2926, 0.6903], ["Zn", 0.3392, 0.997, 0.9416], ["O", 0.2947, 0.3437, 0.9101], ["O", 0.5511, 0.3907, 0.8194], ["O", 0.3295, 0.3502, 0.6893], ["O", 0.5092, 0.15, 0.9138], ["O", 0.7924, 0.6269, 0.9599], ["Hf", 0.6804, 0.6862, 0.6699], ["O", 0.1788, 0.8067, 0.6936], ["O", 0.9964, 0.6468, 0.9057], ["O", 0.9895, 0.1418, 0.6948], ["O", 0.3552, 0.2395, 0.7513], ["O", 0.3533, 0.4416, 0.7992], ["Zn", 0.4403, 0.3938, 0.7256], ["O", 0.3115, 0.6835, 0.7003], ["Hf", 0.6381, 0.6105, 0.8444], ["Hf", 0.1602, 0.6796, 0.9314], ["Hf", 0.6094, 0.1417, 0.7136], ["O", 0.8314, 0.1597, 0.6436], ["O", 0.7748, 0.5951, 0.8693], ["Hf", 0.347, 0.0087, 0.8796], ["O", 0.4671, 0.1907, 0.6935], ["O", 0.5951, 0.5433, 0.7445], ["Zn", 0.4763, 0.1801, 0.7681], ["O", 0.5182, 0.9975, 0.8667], ["Hf", 0.5224, 0.8251, 0.8813], ["O", 0.1811, 0.3487, 0.6432], ["Hf", 0.8339, 0.9886, 0.9324], ["Zn", 0.1655, 0.1707, 0.7687], ["Zn", 0.0168, 0.6251, 0.7837], ["Hf", 0.03, 0.8281, 0.6707], ["Zn", 0.6061, 0.0004, 0.7723], ["O", 0.8135, 0.8142, 0.9143], ["O", 0.1641, 0.0238, 0.6866], ["Hf", 0.0956, 0.6005, 0.7117], ["O", 0.7371, 0.1185, 0.7419], ["Zn", 0.0534, 0.1077, 0.869], ["O", 0.5108, 0.8106, 0.7597], ["Hf", 0.3446, 0.8373, 0.6687], ["Zn", 0.6154, 0.253, 0.8245], ["Zn", 0.1263, 0.87, 0.756], ["Zn", 0.7976, 0.4585, 0.6673], ["Zn", 0.6092, 0.7358, 0.7385], ["O", 0.0067, 0.5142, 0.96], ["O", 0.6032, 0.461, 0.915], ["O", 0.6513, 0.349, 0.6398], ["O", 0.7371, 0.3064, 0.8564], ["Zn", 0.4578, 0.3484, 0.888], ["O", 0.8544, 0.6038, 0.7638], ["O", 0.6911, 0.6745, 0.8054], ["O", 0.5627, 0.1205, 0.7954], ["O", 0.4377, 0.48, 0.8607], ["Zn", 0.5141, 0.3035, 0.9413], ["O", 0.6417, 0.7809, 0.8592], ["Hf", 0.1359, 0.1655, 0.6669], ["O", 0.079, 0.4832, 0.8645], ["O", 0.8417, 0.3483, 0.9114], ["Zn", 0.4953, 0.8248, 0.945], ["O", 0.326, 0.8377, 0.9097], ["O", 0.0048, 0.0214, 0.9595], ["O", 0.9319, 0.6059, 0.6928], ["O", 0.2125, 0.1259, 0.8078], ["O", 0.5024, 0.6924, 0.9154], ["O", 0.3191, 0.6683, 0.9613], ["O", 0.4175, 0.017, 0.7387], ["O", 0.082, 0.2898, 0.7655], ["Zn", 0.1145, 0.9353, 0.8255], ["Zn", 0.67, 0.1688, 0.8869], ["Hf", 0.6506, 0.6434, 0.9337], ["O", 0.1027, 0.0131, 0.7419], ["Zn", 0.9265, 0.9768, 0.7214], ["O", 0.1738, 0.8238, 0.6409], ["O", 0.2224, 0.0369, 0.9107], ["O", 0.1632, 0.5939, 0.8004], ["O", 0.1764, 0.506, 0.9168], ["O", 0.1653, 0.7222, 0.7483], ["Zn", 0.3192, 0.4973, 0.9436], ["Hf", 0.3176, 0.5274, 0.6749], ["Hf", 0.1737, 0.6648, 0.8395], ["O", 0.5359, 0.9586, 0.6905], ["O", 0.6779, 0.8322, 0.9609], ["O", 0.5195, 0.6467, 0.6947], ["O", 0.3265, 0.1982, 0.6403], ["O", 0.6689, 0.8294, 0.643], ["O", 0.11, 0.4498, 0.6878], ["O", 0.0398, 0.8168, 0.7932], ["Hf", 0.8891, 0.4865, 0.8722], ["O", 0.0094, 0.9301, 0.8593], ["O", 0.3884, 0.1919, 0.861], ["Zn", 0.6625, 0.1528, 0.9417], ["O", 0.0016, 0.1299, 0.9087], ["Zn", 0.2912, 0.0832, 0.7198], ["Zn", 0.6613, 0.999, 0.6572], ["Zn", 0.9267, 0.7786, 0.8857], ["O", 0.5035, 0.5167, 0.6438], ["O", 0.4897, 0.5163, 0.9621], ["O", 0.8449, 0.6739, 0.6432]]}, "definitions": "The barrier for holes is the channel's valence edge less the insulator's, and that for electrons is the insulator's conduction edge less the channel's. By our own rule, the glass's valence edge passes over one filled level for every 20 anions, which in oxides usually puts it 0.2 to 0.7 eV under the highest, and with nitrogen can put it further. Its conduction edge passes over up to as many empty levels that are spread over fewer than ten atoms.", "run_times": ["r²SCAN and HSE06 on the channel's crystal (4 atoms): 11 s on 16 vCPUs (Intel Xeon).", "melt, quench and vibrations of the glass with PET-MAD, 6 runs (120 atoms): 1,424 to 3,411 s each on 4 vCPUs (AMD EPYC, Intel Xeon).", "r²SCAN relaxation of the glass in the DFT code, 6 runs (120 atoms): 256 to 557 s each on 16 vCPUs (AMD EPYC, Intel Xeon).", "levels of the glass in the DFT code, once with HSE06 and twice with dielectric-dependent PBE0, 6 runs (120 atoms): 662 to 1,218 s each on 16 vCPUs (AMD EPYC, Intel Xeon).", "melt and quench of the insulator on the channel with PET-MAD, 10 runs (297 atoms): 763 to 1,888 s each on 16 vCPUs (AMD EPYC, Intel Xeon).", "r²SCAN relaxation of the stack in the DFT code, 10 runs (387 atoms): 514 to 1,544 s each on 16 vCPUs (AMD EPYC, Intel Xeon)."]}